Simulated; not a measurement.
{"formula": "Y8Si3Te3Se", "space_group": "R-3m", "property": "relaxed structure and formation energy", "method": {"name": "r²SCAN+rVV10", "program": "dft"}, "notes": ["A learned potential took the relaxation's first steps, and DFT finished it. No distortion of lower symmetry was looked for, except any that an order of spins or orbitals brings, so the crystal may be unstable against one.", "The values with spin–orbit coupling rest on a further run, with no atom moved. All the others leave it out.", "The hull is built from a list of measured and predicted phases of these elements, in the same method. Most of those were relaxed by a learned potential and then loosely by DFT, which in a few left the potential's cell as it was.", "In our tests the cohesive energies of 22 transition metals missed by 0.4 eV per atom on average, and a compound carries its elements' errors in proportion.", "The states at the Fermi level are averaged over about 0.1 eV.", "A label such as Y1 counts that element's sites, in the structure's order.", "The formation energy is relative to hcp Y (ferromagnetic in r²SCAN+rVV10, unlike the real metal; the moments lower that metal by about 40 meV per Y atom), diamond Si, trigonal Te and trigonal Se.", "Our list of phases has no other structure of this formula, so none was compared."], "values": {"formation_energy_eV_per_atom": -1.302, "energy_above_hull_meV_per_atom": 72, "cohesive_energy_eV_per_atom": 5.26, "band_gap_eV": 0.0, "states_at_fermi_level_per_eV_per_atom": 0.37, "unenhanced_sommerfeld_coefficient_mJ_per_K2_per_mol_of_atoms": 0.87, "density_g_per_cm3": 4.99, "volume_Å3_per_atom": 27.91, "magnetic_order": "none", "formation_energy_with_spin_orbit_eV_per_atom": -1.299, "band_gap_with_spin_orbit_eV": 0.0, "states_at_fermi_level_with_spin_orbit_per_eV_per_atom": 0.37, "dimensions_of_bonding": 3, "is_polar": false, "nearest_neighbours_Å": {"Y–Si": 2.84, "Y–Se": 2.96, "Y–Te": 3.1}, "neighbours": {"Y1": "3 Si at 2.85 Å and 3 Te at 3.10 Å", "Y2": "2 Si at 2.84 Å, 1 Se at 2.96 Å and 2 Te at 3.11 Å", "Si": "6 Y (4 at 2.84 and 2 at 2.85 Å) [octahedron, angles 85 to 95°]", "Te": "6 Y (2 at 3.10 and 4 at 3.11 Å) [TeY₆ octahedron, angles 85 to 95°]", "Se": "6 Y at 2.96 Å [SeY₆ octahedron, angles 85 to 95°]"}, "shortest_distances_of_other_pairs_Å": {"Y–Y": 3.86}, "lowest_mixture_of_other_formulas": [{"formula": "Y3SiTe2", "space_group": "Fddd", "share_of_atoms": 0.6, "formation_energy_eV_per_atom": -1.46, "structure_is_by_analogy": true}, {"formula": "Y5Si3", "space_group": "P6_3/mcm", "share_of_atoms": 0.191, "formation_energy_eV_per_atom": -0.801, "structure_is_from": "the Materials Project"}, {"formula": "Y10Si3Se7", "space_group": "C2/m", "share_of_atoms": 0.191, "formation_energy_eV_per_atom": -1.81, "structure_is_by_analogy": true}, {"formula": "Y", "share_of_atoms": 0.019}], "energy_above_that_mixture_meV_per_atom": 72}, "structure": {"cell": {"a": 8.351, "c": 20.799}, "sites": [["Y", "6c", 0, 0, 0.2397], ["Y", "18h", 0.16, 0.84, 0.0914], ["Si", "9d", 0.5, 0, 0.5], ["Te", "9e", 0.5, 0, 0], ["Se", "3b", 0, 0, 0.5]], "relaxed_in": "r²SCAN+rVV10", "before_relaxation": {"source": "a calculated one from the Alexandria database", "space_group": "R-3m", "cell": {"a": 8.37, "c": 20.897}, "sites": [["Y", "6c", 0, 0, 0.2397], ["Y", "18h", 0.1597, 0.8403, 0.0915], ["Si", "9d", 0.5, 0, 0.5], ["Te", "9e", 0.5, 0, 0], ["Se", "3b", 0, 0, 0.5]]}}, "notes_on_the_results": {"notes": ["Through its 3 Te, Y1 shares edges with 3 Y, and corners with 9 Y (Y–Te–Y 85 to 180°). Through its 2 Te and 1 Se, Y2 shares edges with 3 Y, and corners with 9 Y (Y–Se/Te–Y 85 to 180°). That count leaves out Si.", "No lower state came from starting with parallel spins."], "on_the_method": {"known_error": "On compounds with a large volume per atom in our tests, it missed measured formation enthalpies by 0.06 eV per atom and volumes by 1.7% on average. Its competing phases and elements may have used any of our builds. Put on one zero, their energies agreed within 0.13 meV per atom in nine of ten, but about one magnetic run in fifty ended in another state."}}, "run_times": {"relaxation_and_ground_state": ["The learned potential PET-MAD, first guess at the structure, which DFT may not use (15 atoms): 13 s on 4 vCPUs (AMD EPYC).", "r²SCAN+rVV10 single point, 2 runs (15 atoms): 12 s (108 k-points, light settings) and 21 s (3×3×3 k-mesh, spin-polarised) on 4 vCPUs.", "r²SCAN+rVV10 single point, 3 runs (15 atoms): from 10 s (6×6×6 k-mesh) to 11 s (108 k-points, spin-polarised, light settings) on 16 vCPUs (AMD EPYC), summing to 32 s.", "r²SCAN+rVV10 relaxation (15 atoms, 98 k-points, 5 steps): 14 s on 16 vCPUs (AMD EPYC).", "r²SCAN+rVV10 single point with band energies (15 atoms, 5×5×5 k-mesh, bands at 65 k-points): 16 s on 16 vCPUs (AMD EPYC).", "r²SCAN+rVV10 single point with density of states (15 atoms, 4×4×4 k-mesh, 8×8×8 k-mesh for the density of states): 10 s on 16 vCPUs (AMD EPYC).", "r²SCAN+rVV10+SOC single point with density of states (15 atoms, 4×4×4 k-mesh, 8×8×8 k-mesh for the density of states): 42 s on 16 vCPUs (AMD EPYC).", "Together these used 33 vCPU-minutes."]}}